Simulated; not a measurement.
{"formula": "RaAg2SnSe4", "space_group": "I222", "property": "refractive index and optical absorption", "method": {"name": "r²SCAN+rVV10 by independent particles, moved to HSE06's gap, without excitons, local fields, phonons or spin–orbit coupling", "program": "dft", "known_error": "In our tests on 54 crystals with direct gaps over 1.2 eV, it missed the refractive index measured below the gap by 3% on average, while Abbe numbers were about a quarter too high, and absorption near the edge was often only half the measured."}, "notes": ["The onsets share the error of HSE06's gap. In our tests on 80 compounds of Cu or Ag, HSE06 missed the measured gap by 0.35 eV on average, and was usually too narrow.", "Coordinates of k are in the reciprocal axes of the conventional cell.", "The remaining notes are on the crystal's structure and ground state.", "Nearly all the compounds of Ra from which the hull is built are copies of like elements' compounds, so a missing competing phase is likelier than usual.", "r²SCAN+rVV10 puts Cu's and Ag's filled d levels too high, so such a compound's gap is typically 0.6 to 1.1 eV too narrow, and can close."], "caution": "Some of these results are doubtful; see the notes after them.", "values": {"refractive_index_at_long_wavelengths": 2.6, "electronic_permittivity": 6.75, "refractive_index_at_589_nm": 2.9, "refractive_index_at_589_nm_by_polarisation": {"along a": 2.99, "along b": 2.97, "along c": 2.72}, "birefringence_at_long_wavelengths": 0.18, "birefringence_at_589_nm": 0.266, "abbe_number": null, "onset_of_direct_absorption_at_1_per_μm_eV": 2.26, "onset_above_band_gap_eV": 1.26, "onset_of_direct_absorption_at_10_per_μm_eV": 2.82, "direct_absorption_at_589_nm_per_μm": 0.6, "efficiency_of_an_ideal_solar_cell_0.5_μm_thick_by_direct_absorption_percent": 9.1}, "structure": {"cell": {"a": 7.107, "b": 7.594, "c": 8.534}, "sites": [["Ag", "4i", 0, 0, 0.3239], ["Ra", "2b", 0.5, 0, 0], ["Sn", "2d", 0, 0.5, 0], ["Se", "8k", 0.2052, 0.3058, 0.1713]], "relaxed_in": "r²SCAN+rVV10", "starting_structure": "a calculated one, made by putting other elements into a structure from the Materials Project or the Crystallography Open Database, with its cell estimated from like compounds, by learned potentials and a fit to DFT's volumes"}, "ground_state": {"method": "r²SCAN+rVV10", "program": "dft", "energy_above_hull_meV_per_atom": 0, "magnetic_order": "none"}, "notes_on_the_results": {"notes": ["Every transition is moved up by 0.54 eV, which makes the least direct gap 1.29 eV, as in HSE06. The band gap in HSE06 is 1.00 eV, and without phonons nothing is absorbed between the two.", "The transition across r²SCAN+rVV10's least direct gap, at the zone-boundary point k = (0, 0, 1), is weak: its Kane energy 2|p|²/m is 0.06 eV, as a mean over polarisations (0.00 along a, 0.00 along b and 0.19 along c). The first transition at that point whose mean Kane energy is 1 eV or more lies 1.50 eV higher.", "Direct absorption that is under 1 per μm, but can still matter in a thick piece, begins at the least direct gap of 1.29 eV.", "Some polarisation reaches 1 per μm at 2.05 eV, and at 2.41 eV all of them do, a spread of 0.37 eV. By axis, it is first reached at 2.05 eV along a, 2.39 eV along b and 2.41 eV along c.", "Up to 8 eV, the mean ε₂, smoothed by 0.1 eV, has peaks of 8.3 at 3.7 eV and 7.7 at 6.5 eV.", "Light of 589 nm lies above the direct gap, so the index there is the real part of a complex one, which we haven't tested and which can change fast with the wavelength. The mean index rises by 0.3737 from 656 to 486 nm, for an Abbe number of 5.1, which doesn't count, since the crystal absorbs at or near those wavelengths.", "Sunlight (AM1.5G) offers 48.1 mA/cm² above the band gap of 1.00 eV, of which a film 500 nm thick on a mirror, with no reflection at its front, absorbs 14.5 by direct transitions. With only the radiative loss of a perfect absorber with that gap, a film's efficiency would be 9.1%."]}, "run_times": {"this_property": ["HSE06 single point with band energies (8 atoms, 4×4×4 k-mesh, bands at 1 k-point): 16 s on 32 vCPUs (AMD EPYC).", "HSE06 single point (8 atoms, 4×4×4 k-mesh): 44 s on 16 vCPUs (Intel Xeon).", "r²SCAN+rVV10 single point with independent-particle optics, 2 runs (8 atoms, 144 k-points): 86 s (1 k-point for the optics, 19 empty bands) and 17 min (47 empty bands, k·p interpolation between the k-points) on 4 vCPUs (Intel Xeon).", "Together these used 93 vCPU-minutes."]}}